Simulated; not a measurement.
{"formula": "Sc5Mg2", "space_group": "I4/mmm", "property": "magnetic ground state among collinear orders", "method": {"name": "r²SCAN", "program": "dft", "known_error": "On metals with no moment on V to Ni or in an f shell in our tests, it told rightly whether a magnet has a net moment or is an antiferromagnet in 4 of 7, gave moments to 7 of 18 that have no magnetic order, and made weak magnets' moments several times too large. Its competing phases and elements may have used any of our builds. Put on one zero, their energies agreed within 0.13 meV per atom in nine of ten, but about one magnetic run in fifty ended in another state."}, "notes": ["The moments are spins alone, and a site's is that within a sphere whose radius is about 0.4 of its atom's shortest bond.", "A label such as Sc1 counts that element's sites, in the structure's order.", "The polarisation is averaged over about 0.1 eV.", "r²SCAN can give a metal moments that are too large, or that the real one lacks, and can choose the wrong order."], "caution": "Some of these results are doubtful; see the notes after them.", "values": {"magnetic_order": "ferrimagnetic", "kind_of_order_is_decided_in_this_method": true, "net_moment_μB_per_formula_unit": 1.72, "magnetisation_T": 0.12, "site_moments_μB": {"Sc1": 0.64, "Sc2": [0.42, -0.49], "Sc3": [0.58, -0.01]}, "spin_polarisation_at_fermi_level_percent": 15, "list_of_orders": [{"order": "the ground state's order (spins opposed in half of the Sc1–Sc2 pairs at 4.55 Å and all of the Sc2–Sc2 pairs at 6.95 Å)", "energy_meV_per_magnetic_atom": -18.9}, {"order": "spins opposed in all of the Sc1–Sc2 pairs at 4.55 Å and all of the Sc2–Sc2 pairs at 6.95 Å (0.5 μB on only 3/5 of the Sc)", "energy_meV_per_magnetic_atom": -12.5}, {"order": "spins opposed in all of the Sc1–Sc2 pairs at 4.55 Å and none of the Sc2–Sc2 pairs at 6.95 Å (0.5 μB on only 3/5 of the Sc)", "energy_meV_per_magnetic_atom": -9.5}, {"order": "parallel spins", "energy_meV_per_magnetic_atom": 0}]}, "structure": {"cell": {"a": 3.305, "c": 31.287}, "sites": [["Sc", "2a", 0, 0, 0], ["Sc", "4e", 0, 0, 0.1454], ["Sc", "4e", 0, 0, 0.4263], ["Mg", "4e", 0, 0, 0.2827]], "relaxed_in": "r²SCAN", "starting_structure": "a calculated one from the Alexandria database"}, "ground_state": {"method": "r²SCAN", "program": "dft", "energy_above_hull_meV_per_atom": 29}, "notes_on_the_results": {"notes": ["By their coarse meshes of k-points, the list's energies can be several meV off.", "The crystal's relaxation moved far from the starting structure.", "Spins are parallel out to 3.31 Å, and opposed in half of the Sc1–Sc2 pairs at 4.55 Å and in none of the Sc1–Sc1 pairs at 4.67 Å.", "This is the lowest state found from 22 collinear starts. The list's distances and energies, per magnetic atom, are from rougher runs with fewer k-points, on one structure close to the final one. With the two compared states relaxed and with the full k-points, this state lies 7.9 meV per magnetic atom below the state that parallel spins led to. Some spins of a parallel start turned over by themselves, so there is no relaxed parallel state to compare with. The atoms that count as magnetic here are 4/5 of the Sc.", "In its magnetic order, a distortion shifts atoms by up to 0.07 Å, which is averaged out in the structure that is given."]}}